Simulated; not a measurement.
{"formula": "BaMg4Pd2", "space_group": "P4_2/mnm", "property": "electric field gradients and quadrupole couplings", "method": {"name": "r²SCAN", "program": "our DFT code", "known_error": "In our tests on 74 crystals, 83 quadrupole couplings of various elements lay typically 10% from the measured ones, and within 25% four times in five, though small ones can be far off."}, "notes": ["The gradients are for atoms at rest. Vzz is the tensor's principal value of largest size. A coupling is the size of eQVzz/h, for the isotope's tabulated quadrupole moment Q (Stone, IAEA, INDC(NDS)-0833, 2021).", "The gradient at Pd is what is left of large parts that cancel. In our repeats of gradients over 0.3 × 10²¹ V/m² that passed our other checks, our DFT code's and VASP's sizes differed by over a quarter at 3 of 36 sites of Pd and 12 of 55 of Pt."], "caution": "Some of these results are doubtful; see the notes after them.", "values": {"sites": {"Ba": {"Vzz_1e21_V_per_m2": -4.99, "asymmetry": 0.87, "isotope": "137Ba", "quadrupole_coupling_size_MHz": 28.5, "highest_NQR_line_MHz": 15.9}, "Mg": {"Vzz_1e21_V_per_m2": 1.5, "asymmetry": 0.43, "Vzz_axis": "at right angles to c", "isotope": "25Mg", "quadrupole_coupling_size_MHz": 7.23, "highest_NQR_line_MHz": 2.1}, "Pd": {"Vzz_1e21_V_per_m2": 8.15, "asymmetry": 0.65, "isotope": "105Pd", "quadrupole_coupling_size_MHz": 130, "highest_NQR_line_MHz": 36.5}}}, "structure": {"cell": {"a": 8.462, "c": 4.458}, "sites": [["Ba", "2a", 0, 0, 0], ["Mg", "8i", 0.1589, 0.5896, 0], ["Pd", "4f", 0.2716, 0.2716, 0]], "relaxed_in": "r²SCAN", "starting_structure": "a calculated one from the Alexandria database"}, "ground_state": {"method": "r²SCAN", "program": "our DFT code", "energy_above_hull_meV_per_atom": 10, "magnetic_order": "none"}, "notes_on_the_results": {"notes": ["At Ba and Pd, a coarser mesh of k-points may change the gradient by up to a quarter, or by 0.04 × 10²¹ V/m² where it is small.", "Where the asymmetry is near 1, Vzz's sign and axis say little."]}, "run_times": {"this_property": ["Our DFT code, r²SCAN single point with electric field gradients (14 atoms, 576 k-points): 13 s on 16 vCPUs (AMD EPYC).", "Our DFT code, r²SCAN single point with electric field gradients (14 atoms, 300 k-points): 28 s on 4 vCPUs (AMD EPYC).", "Together these used 5.3 vCPU-minutes."]}}